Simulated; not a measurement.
{"formula": "Eu5Re2O12", "space_group": "C2/m", "property": "electric field gradients and quadrupole couplings", "method": {"name": "r²SCAN", "program": "dft", "known_error": "In our tests on 74 crystals, none a known magnet or with a U, 83 quadrupole couplings lay typically 10% from the measured ones, but small ones can be far off, and in four salts with nearly degenerate d orbitals Fe's Mössbauer splittings were mostly 1.6 to 3 times too large."}, "notes": ["The gradients are for atoms at rest. Vzz is the tensor's principal value of largest size. A coupling is the size of eQVzz/h, for the isotope's tabulated quadrupole moment Q (Stone, IAEA, INDC(NDS)-0833, 2021). A site's number counts its element's sites in the structure's order. The gradients are calculated with harder PAW data than usual, which can change the gradients at elements other than Re by about a tenth.", "Spin–orbit coupling is left out, which can move the gradients at and beside Eu and Re. In our tests it moved some heavy elements' by next to nothing, and Bi's in Bi₂Se₃ by over half.", "The gradients are those of the magnetic state, whose order, uneven filling of the orbitals or slight distortion can give a site a gradient or an asymmetry that the structure's symmetry forbids. Where it makes a site's atoms differ, the largest is given. An NQR line leaves out the hyperfine field of that order, which would split it.", "The remaining notes are on the crystal's structure and ground state.", "r²SCAN can make the volume of a compound of divalent Eu 5% too small. It also binds trivalent Eu too weakly, by about 0.6 eV for each Eu atom beyond its usual error, in our test against measurement.", "r²SCAN can choose the wrong magnetic order in a metal."], "caution": "Some of these results are doubtful; see the notes after them.", "values": {"sites": {"Eu1": {"Vzz_1e21_V_per_m2": null}, "Eu2": {"Vzz_1e21_V_per_m2": null}, "Eu3": {"Vzz_1e21_V_per_m2": null}, "Re": {"Vzz_1e21_V_per_m2": -30.4, "asymmetry": 0.58, "Vzz_axis": "towards a neighbouring O", "isotope": "187Re", "quadrupole_coupling_size_MHz": 1424, "highest_NQR_line_MHz": 403}, "O1": {"Vzz_1e21_V_per_m2": -6.76, "asymmetry": 0.69, "isotope": "17O", "quadrupole_coupling_size_MHz": 4.19, "highest_NQR_line_MHz": 1.17}, "O2": {"Vzz_1e21_V_per_m2": 6.07, "asymmetry": 0.79, "isotope": "17O", "quadrupole_coupling_size_MHz": 3.75, "highest_NQR_line_MHz": 1.03}, "O3": {"Vzz_1e21_V_per_m2": -1.21, "asymmetry": 0.8, "isotope": "17O", "quadrupole_coupling_size_MHz": 0.75, "highest_NQR_line_MHz": 0.205}, "O4": {"Vzz_1e21_V_per_m2": -2.29, "asymmetry": 0.49, "isotope": "17O", "quadrupole_coupling_size_MHz": 1.42, "highest_NQR_line_MHz": 0.408}}}, "structure": {"cell": {"a": 12.701, "b": 5.738, "c": 7.794, "beta": 108.04}, "sites": [["Eu", "2a", 0, 0, 0], ["Eu", "4i", 0.3061, 0, 0.1372], ["Eu", "4i", 0.3154, 0, 0.6807], ["Re", "4h", 0, 0.2197, 0.5], ["O", "4i", 0.0018, 0, 0.6949], ["O", "4i", 0.4985, 0, 0.3349], ["O", "8j", 0.1554, 0.2513, 0.0772], ["O", "8j", 0.1545, 0.2485, 0.5745]], "relaxed_in": "r²SCAN", "starting_structure": "a guess, made by putting other elements into another crystal's structure, and relaxing or resizing it with learned potentials"}, "ground_state": {"method": "r²SCAN", "program": "dft", "energy_above_hull_meV_per_atom": 0, "magnetic_order": "ferromagnetic"}, "notes_on_the_results": {"notes": ["In 10²¹ V/m², Vzz comes out as +14.6 (asymmetry 0.81) at Eu1, −8.24 (asymmetry 0.27) at Eu2 and +5.77 (asymmetry 0.99) at Eu3. That isn't given as a value, since the f shell isn't half full, and this calculation can't be relied on for which of its orbitals are filled.", "By Löwdin's projections, Re's d orbitals hold 4.84 electrons, and dxy + dx²−y² − (dxz + dyz)/2 − dz² is +0.21, with z along the axis of Vzz. These counts move charge from anions to cations, so they compare only between sites with like neighbours, and to about 0.03 electron. A positive imbalance makes Vzz more positive, but uneven p orbitals, which aren't counted, often outweigh it.", "At O1, O2, O3 and O4, a coarser mesh of k-points may change the gradient by up to a quarter, or by 0.04 × 10²¹ V/m² where it is small.", "Where the asymmetry is near 1, Vzz's sign and axis say little.", "The remaining notes are on the crystal's structure and ground state.", "Its Eu has a moment of about 6 μB, which marks it as trivalent, or nearly so. The real trivalent ion has no moment in its ground state, since its orbital moment, which is left out here, cancels its spin. r²SCAN also puts its one empty majority-spin 4f level at or just above the Fermi level, which closes any real gap or makes it far too narrow.", "r²SCAN puts europium's filled 4f states too high, which often closes a gap, and then makes its magnetic order unreliable. In that functional the crystal's electrons nearly fill whole bands, so the real one may well be a semiconductor."]}, "run_times": {"this_property": ["r²SCAN single point with electric field gradients, 2 runs (19 atoms, spin-polarised, 800 eV cutoff): 13 min (336 k-points) and 32 min (784 k-points) on 16 vCPUs (Intel Xeon).", "r²SCAN single point (19 atoms, 336 k-points, spin-polarised): 5.9 min on 16 vCPUs (Intel Xeon).", "Together these used 13 vCPU-hours."]}}